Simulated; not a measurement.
{"formula": "TaNi4Pd", "space_group": "F-43m", "property": "electric field gradients and quadrupole couplings", "method": {"name": "r²SCAN", "program": "our DFT code", "known_error": "In our tests on 74 crystals, none a known magnet or with a U, 83 quadrupole couplings lay typically 10% from the measured ones, but small ones can be far off, and in four salts with nearly degenerate d orbitals Fe's Mössbauer splittings were mostly 1.6 to 3 times too large."}, "notes": ["The gradients are for atoms at rest. Vzz is the tensor's principal value of largest size. A coupling is the size of eQVzz/h, for the isotope's tabulated quadrupole moment Q (Stone, IAEA, INDC(NDS)-0833, 2021).", "Spin–orbit coupling is left out, which can move the gradients at and beside Ta. In our tests it moved some heavy elements' by next to nothing, and Bi's in Bi₂Se₃ by over half.", "The gradient at Ni is less sure than the known error says. In our repeats of gradients over 0.3 × 10²¹ V/m² that passed our other checks, our DFT code's and VASP's sizes differed by over a quarter at 17 of 48 sites of Ni and 12 of 44 of Ir, against 4% of all others.", "The gradients are those of the magnetic state, whose order, uneven filling of the orbitals or slight distortion can give a site a gradient or an asymmetry that the structure's symmetry forbids. Where it makes a site's atoms differ, the largest is given. An NQR line leaves out the hyperfine field of that order, which would split it."], "caution": "The crystal's structure or ground state is in some doubt; see the notes after the results.", "values": {"sites": {"Ta": {"Vzz_1e21_V_per_m2": 0.0}, "Ni": {"Vzz_1e21_V_per_m2": -0.91, "asymmetry": 0.0, "Vzz_axis": "along ⟨111⟩", "isotope": "61Ni", "quadrupole_coupling_size_MHz": 3.58, "highest_NQR_line_MHz": 1.79}, "Pd": {"Vzz_1e21_V_per_m2": 0.0}}}, "structure": {"cell": {"a": 6.616}, "sites": [["Ta", "4a", 0, 0, 0], ["Ni", "16e", 0.6247, 0.6247, 0.6247], ["Pd", "4c", 0.25, 0.25, 0.25]], "relaxed_in": "r²SCAN", "starting_structure": "a calculated one from the Alexandria database"}, "ground_state": {"method": "r²SCAN", "program": "our DFT code", "energy_above_hull_meV_per_atom": 0, "magnetic_order": "ferromagnetic", "kind_of_order_is_decided_in_this_method": false}, "notes_on_the_results": {"notes": ["Among the atoms of Ni, Vzz lies along 4 different directions.", "By Löwdin's projections, Ni's d orbitals hold 8.82 electrons, and dxy + dx²−y² − (dxz + dyz)/2 − dz² is +0.07, with z along the axis of Vzz. These counts move charge from anions to cations, so they compare only between sites with like neighbours, and to about 0.03 electron. A positive imbalance makes Vzz more positive, but uneven p orbitals, which aren't counted, often outweigh it.", "The remaining notes are on the crystal's structure and ground state.", "The magnetic order is undecided, since the lowest states are too close to rank with confidence. DFT often gives a metal weak moments that the real one lacks, so this one's may not be real."]}, "run_times": {"this_property": ["Our DFT code, r²SCAN single point with electric field gradients (6 atoms, 5,488 k-points, spin-polarised): 44 s on 16 vCPUs (AMD EPYC).", "Our DFT code, r²SCAN single point with electric field gradients (6 atoms, 14×14×14 k-mesh, spin-polarised): 82 s on 4 vCPUs (AMD EPYC).", "Our DFT code, r²SCAN single point (6 atoms, 11×11×11 k-mesh, spin-polarised): 58 s on 4 vCPUs (AMD EPYC).", "Together these used 21 vCPU-minutes."]}}